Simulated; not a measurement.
{"series": "Guests making the same hops into vacancies of amorphous Ta₄N, in which only the guest changes", "guest": "Be", "host": "amorphous Ta₄N", "what": "One Be atom on a site of Ta, hopping into a vacancy of that site's element beside it. A real glass needn't diffuse by vacancies, which can close up, above all when it's warm.", "method": "Plane-wave PAW DFT in our DFT code, in neutral cells at the host's own lattice, with a Gaussian smearing of 0.1 eV and no vibrational terms. r²SCAN relaxed the atoms to about 0.025 eV/Å, and ran climbing-image elastic bands to 0.06, at the one k-point (¼, ¼, ¼) and without the program's default test that a top has only one unstable direction. Its energies are single points with a search for lower electronic states, on a shifted 2×2×2 mesh, with a smooth cutoff centred on 510 eV, and are extrapolated to no smearing. PBEsol and RPBE have the same structures, scaled to the host's volume in that functional, with no relaxation or search of their own, so a very low barrier can come out negative. They start from r²SCAN's state, or for a foreign guest from V to Ni afresh, with a moment on it.", "search": "The learned potential PET-MAD-S 1.6 tried 24 random vacancies, each with up to three of its nearest like atoms. 21 stayed open at both ends of a hop with a barrier, and each took its easiest such hop. r²SCAN ran 12 of them for the host's own atom, and these are among those that it confirmed. So they aren't a fair sample of all its sites, and probably favour that atom over a guest. A guest starts from that atom's band. The potential also relaxed three bowed paths for it, and r²SCAN ran the lowest that went another way, if that was about as low. Other neighbours' hops, and the vacancy's way back round the guest, weren't tried.", "definitions": "The substitution energy is that of exchanging a host atom for the guest, with both elements as reservoirs. It and the binding count from any lower state to which the host relaxed once its atom was put back (host_settled_by_eV). A vacancy's formation energy is against its own element too. The binding is positive where the guest makes the vacancy cheaper to form. The barrier is the path's top over its start. The activation over the host's own atom is the guest's barrier, less that atom's on the same hop and less the binding. An element's reference is its crystal, relaxed in each functional: hexagonal close-packed Be; body-centred cubic Ta. A rate is (kT/h) exp(−barrier/kT), with that prefactor assumed, for a guest that is already at the start. It ignores the hop back, and so is no rate of diffusion. Neighbours lie within 0.45 Å of the sum of the two covalent radii. Charges and volumes are Bader's, and are null where the program warned of unstable basins at or beside the guest, and for Be, whose charges proved erratic. Moments are Hirshfeld's, and in a host that is otherwise no magnet a small one on the cell alone may be an artefact. atoms_near lists those within 3.6 Å of the guest, by their x, y and z from it in Å. band is at the one k-point, and gives each image's distance of the guest from its start in Å, and its energy in eV. Of the other bands, an unfinished one was usually stopped as too high, so its top is no saddle, and one to no well ends under 0.05 eV below its top. band's_warnings are the program's own codes. estimated_change_at_a_relaxed_volume_eV comes from the pressures and the bulk modulus, and isn't included in any value.", "lab_check": "This sort of host hasn't been checked. In metallic glasses, changes between guests in the main method's mean activation over the host's own atom missed those in measured activation energies of diffusion by 105% of their size.", "known_errors": "Sites differ, and one guest's barriers in one host scatter by a median 60% of their mean. A missed path leaves a barrier too high. Twice as many bowed paths from another seed moved 48 barriers by a mean of 0.000 eV (0.0% of their mean size). Going from the one k-point to the mesh moved 1309 barriers of voids and vacancies by a mean of 0.05 eV (5% of their mean size), and a 3×3×3 mesh then moved 16 voids' barriers by a mean of 0.02 eV (1% of their mean size). VASP's r²SCAN, on the same structures, differed from 23 barriers by a mean of 0.005 eV (0.5% of their mean size). The test of a top's order left 13 voids' barriers unchanged, 12 of them in metallic glasses. Three more, in trial cells of nitrides, gave no comparison, as the repeat found a lower start. No larger cell was tried.", "the_host": {"cells": "3 periodic cells with no surface, chosen from four or five for a low energy and no strong Bragg peak, though so small a cell can be partly ordered or demixed. Learned potentials quenched them from the melt (NEP89, under 1 GPa, at about 200 K/ps; PET-MAD-S 1.6 at about 300 K/ps), with springs to keep hot anions from pairing. The learned PET-MAD-S 1.6 annealed each briefly and kept whichever of 650 or more local disturbances, swaps of unlike atoms among them, lowered it, and r²SCAN relaxed it to about zero stress. Such a glass can still settle further, and a deposited film can be more porous, less pure or crystalline.", "atoms_in_a_cell": {"N": 20, "Ta": 80}, "in_r²SCAN_without_spin": {"density_g_cm3": 15.5, "one_cell's_rough_bulk_modulus_GPa": 220, "states_at_the_Fermi_level_per_eV_and_atom": 0.56, "mean_Bader_charges_e": {"N": -1.79, "Ta": 0.45}}}, "over_the_hops": {"on_Ta_sites": {"substitution_energy_eV": {"count": 4, "mean": {"r²SCAN": 0.74, "PBEsol": 0.72, "RPBE": 0.64}, "r²SCAN's_range": [-0.56, 1.75], "r²SCAN's_standard_error": 0.48, "methods'_agreement_beyond_0.05_eV": {"on_each_member's_sign": {"agree": 4, "disagree": 0}, "on_each_pair's_order": {"agree": 5, "disagree": 1}}}, "binding_to_the_vacancy_eV": {"count": 4, "mean": {"r²SCAN": -0.17, "PBEsol": -0.21, "RPBE": -0.17}, "r²SCAN's_range": [-0.86, 0.74], "r²SCAN's_standard_error": 0.38, "methods'_agreement_beyond_0.05_eV": {"on_each_member's_sign": {"agree": 4, "disagree": 0}, "on_each_pair's_order": {"agree": 6, "disagree": 0}}}, "barrier_eV": {"count": 4, "mean": {"r²SCAN": 0.72, "PBEsol": 0.66, "RPBE": 0.68}, "r²SCAN's_range": [0.16, 1.22], "r²SCAN's_standard_error": 0.27, "methods'_agreement_beyond_0.05_eV": {"on_each_member's_sign": {"agree": 4, "disagree": 0}, "on_each_pair's_order": {"agree": 5, "disagree": 0, "too_close_to_tell": 1}}}, "activation_over_the_host's_own_atom_eV": {"count": 4, "mean": {"r²SCAN": 0.11, "PBEsol": 0.13, "RPBE": 0.1}, "r²SCAN's_range": [-0.47, 0.65], "r²SCAN's_standard_error": 0.26, "methods'_agreement_beyond_0.05_eV": {"on_each_member's_sign": {"agree": 4, "disagree": 0}, "on_each_pair's_order": {"agree": 6, "disagree": 0}}}}}, "hops": [{"hop": 1, "cell": 1, "between_sites_of": "Ta", "barrier_eV": {"r²SCAN": 0.37, "PBEsol": 0.26, "RPBE": 0.41}, "end_over_start_eV": {"r²SCAN": -0.11, "PBEsol": -0.15, "RPBE": -0.07}, "substitution_energy_eV": {"r²SCAN": 1.75, "PBEsol": 1.71, "RPBE": 1.56}, "binding_to_the_vacancy_eV": {"r²SCAN": -0.72, "PBEsol": -0.72, "RPBE": -0.65}, "activation_over_the_host's_own_atom_eV": {"r²SCAN": -0.47, "PBEsol": -0.49, "RPBE": -0.45}, "barrier_of_the_host's_own_atom_eV": {"r²SCAN": 1.56, "PBEsol": 1.47, "RPBE": 1.51}, "vacancy's_formation_energy_with_no_guest_eV": {"r²SCAN": 3.41, "PBEsol": 3.53, "RPBE": 2.99}, "log10_of_the_hop's_rate_per_s": {"100 °C": {"r²SCAN": 7.8, "PBEsol": 9.4, "RPBE": 7.4, "spread": 2.0}, "400 °C": {"r²SCAN": 10.3, "PBEsol": 11.2, "RPBE": 10.1, "spread": 1.1}}, "in_r²SCAN": {"with_no_vacancy": {"distance_from_the_site_Å": 0.5, "neighbours": {"N": {"count": 1, "shortest_Å": 1.87, "mean_Å": 1.87}, "Ta": {"count": 7, "shortest_Å": 2.55, "mean_Å": 2.77}}, "charge_e": null, "moment_μB": 0.0}, "at_the_start": {"neighbours": {"N": {"count": 1, "shortest_Å": 1.76, "mean_Å": 1.76}, "Ta": {"count": 6, "shortest_Å": 2.62, "mean_Å": 2.77}}, "charge_e": null, "moment_μB": 0.0, "atoms_near": "N -1.39 0.59 -0.90; Ta -0.08 1.10 2.38; Ta -2.53 -0.09 0.78; Ta -1.04 2.45 0.08; Ta 1.69 2.08 0.41; Ta 0.26 -1.93 2.19; N 0.05 -1.25 -2.69; Ta -1.90 -0.96 -2.22; Ta 2.20 -2.30 0.03; Ta 3.16 0.35 -1.18; Ta -1.23 -3.26 0.43; Ta 3.04 -0.16 1.88"}, "at_the_top": {"neighbours": {"N": {"count": 1, "shortest_Å": 1.67, "mean_Å": 1.67}, "Ta": {"count": 4, "shortest_Å": 2.68, "mean_Å": 2.87}}, "charge_e": null, "moment_μB": 0.0, "atoms_near": "N -1.32 -0.33 0.97; N 0.22 -2.01 -0.65; Ta -1.82 -1.94 -0.31; Ta -0.94 1.49 2.08; N 2.49 -0.34 -1.17; Ta -2.93 0.73 0.15; Ta 1.77 0.98 2.31; Ta 0.90 3.01 0.02; Ta -2.03 0.21 -2.74; Ta 2.26 -2.46 -1.04; Ta -1.75 2.80 -1.27; Ta -0.19 -2.24 -2.74; Ta 3.42 -0.64 0.74; Ta 2.99 1.71 -0.93; Ta 1.70 -0.02 -3.14"}, "moving_most_across_the_top": "the guest", "at_the_end": {"neighbours": {"N": {"count": 1, "shortest_Å": 1.74, "mean_Å": 1.74}, "Ta": {"count": 6, "shortest_Å": 2.59, "mean_Å": 2.73}}, "charge_e": null, "moment_μB": 0.0}, "jump_Å": 2.92, "neighbours_left_behind": 4, "other_atoms_that_moved_over_1_Å": [], "band": [[0.0, 0.0], [0.5, 0.19], [1.2, 0.06], [1.7, 0.17], [2.2, 0.38], [2.6, 0.07], [2.9, -0.11]], "other_bands'_tops_eV": ["0.38"], "moved_with_spin": false, "rise_in_the_cell's_pressure_from_start_to_top_GPa": -0.29, "estimated_change_at_a_relaxed_volume_eV": {"barrier": -0.01}}}, {"hop": 2, "cell": 1, "between_sites_of": "Ta", "barrier_eV": {"r²SCAN": 0.16, "PBEsol": 0.15, "RPBE": 0.12}, "end_over_start_eV": {"r²SCAN": -0.77, "PBEsol": -0.67, "RPBE": -0.77}, "substitution_energy_eV": {"r²SCAN": 0.9, "PBEsol": 0.85, "RPBE": 0.81}, "binding_to_the_vacancy_eV": {"r²SCAN": -0.86, "PBEsol": -0.94, "RPBE": -0.81}, "activation_over_the_host's_own_atom_eV": {"r²SCAN": 0.65, "PBEsol": 0.72, "RPBE": 0.61}, "barrier_of_the_host's_own_atom_eV": {"r²SCAN": 0.37, "PBEsol": 0.37, "RPBE": 0.33}, "vacancy's_formation_energy_with_no_guest_eV": {"r²SCAN": 1.6, "PBEsol": 1.64, "RPBE": 1.47}, "log10_of_the_hop's_rate_per_s": {"100 °C": {"r²SCAN": 10.7, "PBEsol": 10.8, "RPBE": 11.2, "spread": 0.5}, "400 °C": {"r²SCAN": 11.9, "PBEsol": 12.0, "RPBE": 12.2, "spread": 0.3}}, "in_r²SCAN": {"with_no_vacancy": {"distance_from_the_site_Å": 0.4, "neighbours": {"N": {"count": 2, "shortest_Å": 1.86, "mean_Å": 1.87}, "Ta": {"count": 7, "shortest_Å": 2.6, "mean_Å": 2.74}}, "charge_e": null, "moment_μB": 0.0}, "at_the_start": {"neighbours": {"N": {"count": 1, "shortest_Å": 1.81, "mean_Å": 1.81}, "Ta": {"count": 7, "shortest_Å": 2.52, "mean_Å": 2.76}}, "charge_e": null, "moment_μB": 0.0, "atoms_near": "N 0.05 1.81 -0.04; N -2.30 -0.01 0.43; Ta 2.07 1.35 -0.51; Ta -1.92 -0.73 -1.63; Ta 1.10 -1.01 -2.20; Ta 2.10 -1.78 0.68; Ta -0.37 1.73 -2.24; Ta -2.05 2.00 0.07; Ta -0.44 -2.79 -0.89; Ta -2.44 -1.98 0.92; Ta 0.38 2.51 2.07; Ta 2.42 0.51 2.49"}, "at_the_top": {"neighbours": {"Ta": {"count": 6, "shortest_Å": 2.5, "mean_Å": 2.8}}, "charge_e": null, "moment_μB": 0.0, "atoms_near": "N -2.39 0.70 -0.17; Ta 2.24 -1.13 0.05; Ta -0.56 -2.12 -1.42; N -0.06 2.69 -0.72; Ta -2.57 -1.26 0.34; Ta 1.85 1.96 -1.07; Ta -1.95 -0.01 -2.18; Ta 0.99 -0.36 -2.76; Ta 2.29 1.17 1.83; Ta -0.71 -2.53 1.91; Ta -2.13 2.71 -0.55; Ta 0.27 3.20 1.41"}, "moving_most_across_the_top": "the guest", "at_the_end": {"neighbours": {"Ta": {"count": 8, "shortest_Å": 2.54, "mean_Å": 2.67}}, "charge_e": null, "moment_μB": 0.0}, "jump_Å": 3.63, "neighbours_left_behind": 8, "other_atoms_that_moved_over_1_Å": [], "band": [[0.0, 0.0], [0.4, 0.13], [0.9, 0.18], [1.6, -0.07], [2.3, -0.18], [3.0, -0.2], [3.6, -0.7]], "other_bands'_tops_eV": ["0.18"], "moved_with_spin": false, "rise_in_the_cell's_pressure_from_start_to_top_GPa": 0.07, "estimated_change_at_a_relaxed_volume_eV": {"barrier": 0.01}}}, {"hop": 3, "cell": 2, "between_sites_of": "Ta", "barrier_eV": {"r²SCAN": 1.12, "PBEsol": 1.13, "RPBE": 1.05}, "end_over_start_eV": {"r²SCAN": -0.99, "PBEsol": -0.85, "RPBE": -0.83}, "substitution_energy_eV": {"r²SCAN": 0.88, "PBEsol": 0.92, "RPBE": 0.76}, "binding_to_the_vacancy_eV": {"r²SCAN": 0.74, "PBEsol": 0.69, "RPBE": 0.66}, "activation_over_the_host's_own_atom_eV": {"r²SCAN": -0.18, "PBEsol": -0.12, "RPBE": -0.13}, "barrier_of_the_host's_own_atom_eV": {"r²SCAN": 0.56, "PBEsol": 0.56, "RPBE": 0.53}, "vacancy's_formation_energy_with_no_guest_eV": {"PBEsol": 4.45, "RPBE": 4.03}, "log10_of_the_hop's_rate_per_s": {"100 °C": {"r²SCAN": -2.2, "PBEsol": -2.3, "RPBE": -1.4, "spread": 0.9}, "400 °C": {"r²SCAN": 4.8, "PBEsol": 4.7, "RPBE": 5.3, "spread": 0.6}}, "in_r²SCAN": {"with_no_vacancy": {"distance_from_the_site_Å": 0.5, "neighbours": {"N": {"count": 1, "shortest_Å": 1.74, "mean_Å": 1.74}, "Ta": {"count": 8, "shortest_Å": 2.58, "mean_Å": 2.78}}, "charge_e": null, "moment_μB": 0.0}, "at_the_start": {"neighbours": {"N": {"count": 1, "shortest_Å": 1.71, "mean_Å": 1.71}, "Ta": {"count": 7, "shortest_Å": 2.57, "mean_Å": 2.78}}, "charge_e": null, "moment_μB": 0.0, "atoms_near": "N 1.51 0.12 0.79; Ta 0.56 -0.77 2.38; Ta -1.85 0.27 -1.82; Ta 2.45 0.17 -1.07; Ta -1.36 1.34 2.08; Ta 0.37 1.73 -2.21; N -0.37 2.70 0.92; Ta -2.26 -1.25 1.34; Ta -0.42 -2.99 -0.04; Ta 2.14 1.94 1.73; Ta -1.79 2.88 -0.63"}, "at_the_top": {"neighbours": {"Ta": {"count": 5, "shortest_Å": 2.54, "mean_Å": 2.69}}, "charge_e": null, "moment_μB": 0.0, "atoms_near": "Ta -2.11 1.14 -0.85; Ta -0.47 -2.24 1.29; Ta 2.45 0.99 0.14; Ta 0.26 2.49 -0.97; N 0.69 -2.50 -0.85; N 1.76 1.04 2.03; Ta 2.32 -1.78 0.22; Ta 0.55 -0.03 3.19; Ta -3.02 -1.95 0.05"}, "moving_most_across_the_top": "the guest", "at_the_end": {"neighbours": {"N": {"count": 1, "shortest_Å": 1.67, "mean_Å": 1.67}, "Ta": {"count": 7, "shortest_Å": 2.57, "mean_Å": 2.68}}, "charge_e": null, "moment_μB": 0.0}, "jump_Å": 3.4, "neighbours_left_behind": 5, "other_atoms_that_moved_over_1_Å": ["Ta 1.8"], "band": [[0.0, 0.0], [0.5, 0.42], [1.4, 1.14], [2.6, 0.16], [3.2, -0.36], [3.2, -0.47], [3.3, -0.64], [3.4, -0.83]], "other_bands'_tops_eV": ["1.14"], "moved_with_spin": false, "rise_in_the_cell's_pressure_from_start_to_top_GPa": 0.35, "estimated_change_at_a_relaxed_volume_eV": {"barrier": 0.02}}, "notes_on_the_results": {"doubts": ["At the end, a host atom lies over 1 Å from its place in the hop of the host's own atom."]}}, {"hop": 4, "cell": 3, "between_sites_of": "Ta", "barrier_eV": {"r²SCAN": 1.22, "PBEsol": 1.11, "RPBE": 1.14}, "end_over_start_eV": {"r²SCAN": 0.14, "PBEsol": 0.07, "RPBE": 0.13}, "substitution_energy_eV": {"r²SCAN": -0.56, "PBEsol": -0.61, "RPBE": -0.56}, "binding_to_the_vacancy_eV": {"r²SCAN": 0.17, "PBEsol": 0.13, "RPBE": 0.13}, "activation_over_the_host's_own_atom_eV": {"r²SCAN": 0.43, "PBEsol": 0.42, "RPBE": 0.37}, "barrier_of_the_host's_own_atom_eV": {"r²SCAN": 0.63, "PBEsol": 0.56, "RPBE": 0.64}, "vacancy's_formation_energy_with_no_guest_eV": {"r²SCAN": 2.87, "PBEsol": 2.98, "RPBE": 2.57}, "log10_of_the_hop's_rate_per_s": {"100 °C": {"r²SCAN": -3.6, "PBEsol": -2.1, "RPBE": -2.5, "spread": 1.5}, "400 °C": {"r²SCAN": 4.0, "PBEsol": 4.8, "RPBE": 4.6, "spread": 0.8}}, "in_r²SCAN": {"with_no_vacancy": {"distance_from_the_site_Å": 0.2, "neighbours": {"N": {"count": 2, "shortest_Å": 1.8, "mean_Å": 1.82}, "Ta": {"count": 8, "shortest_Å": 2.53, "mean_Å": 2.68}}, "charge_e": null, "moment_μB": 0.0}, "at_the_start": {"neighbours": {"N": {"count": 2, "shortest_Å": 1.76, "mean_Å": 1.79}, "Ta": {"count": 7, "shortest_Å": 2.54, "mean_Å": 2.64}}, "charge_e": null, "moment_μB": 0.0, "atoms_near": "N 1.57 0.55 -0.59; N -0.77 -1.28 1.03; Ta 1.33 1.97 0.89; Ta 1.41 -1.08 -1.83; Ta -1.38 0.51 -2.15; Ta -0.62 0.26 2.52; Ta -2.59 -0.18 0.32; Ta -1.06 -2.27 -0.88; Ta -1.39 2.52 0.15; Ta 1.03 2.25 -2.26; N -2.49 1.16 1.96; Ta 0.79 -2.92 1.59; N -1.16 2.65 -2.06"}, "at_the_top": {"neighbours": {"N": {"count": 1, "shortest_Å": 1.66, "mean_Å": 1.66}, "Ta": {"count": 4, "shortest_Å": 2.48, "mean_Å": 2.58}}, "charge_e": null, "moment_μB": 0.0, "atoms_near": "N 0.24 1.09 -1.23; N -2.20 -0.95 0.56; Ta 0.01 2.45 0.33; Ta 0.13 -0.64 -2.40; Ta -0.42 -2.37 1.06; Ta -1.79 0.62 1.95; N 1.68 -2.33 1.17; Ta -2.30 -1.88 -1.33; Ta 2.33 1.61 -1.73; Ta 2.24 -2.19 -1.14"}, "moving_most_across_the_top": "the guest", "at_the_end": {"neighbours": {"N": {"count": 1, "shortest_Å": 1.72, "mean_Å": 1.72}, "Ta": {"count": 6, "shortest_Å": 2.61, "mean_Å": 2.85}}, "charge_e": null, "moment_μB": 0.0}, "jump_Å": 3.56, "neighbours_left_behind": 9, "other_atoms_that_moved_over_1_Å": [], "band": [[0.0, 0.0], [0.4, 0.23], [0.9, 0.91], [1.4, 1.23], [2.1, 0.86], [2.6, 0.63], [3.1, 0.61], [3.6, 0.12]], "moved_with_spin": false, "rise_in_the_cell's_pressure_from_start_to_top_GPa": 0.09, "estimated_change_at_a_relaxed_volume_eV": {"barrier": 0.01}}}], "run_times": ["r²SCAN relaxations and elastic bands in our DFT code, for a hop into a vacancy, 7 runs (99 atoms): 32 to 92 s each on one H100.", "searches for lower electronic states, and single points in r²SCAN, PBEsol and RPBE, in our DFT code, 6 runs (99 to 100 atoms): 51 to 147 s each on one H200.", "a search for paths on the learned potential PET-MAD-S 1.6, 4 runs (99 atoms): 483 to 626 s each on 4 vCPUs (AMD EPYC).", "searches for lower electronic states, and single points in r²SCAN, PBEsol and RPBE, in our DFT code, 9 runs (99 to 100 atoms): 54 to 173 s each on one H100.", "r²SCAN relaxations in our DFT code, of a guest on the host's site, 4 runs (100 atoms): 343 to 784 s each on 8 vCPUs (AMD EPYC 9755, Intel Xeon 6975P-C).", "r²SCAN relaxations and elastic bands in our DFT code, for a hop into a vacancy (99 atoms): 36 s on one H200.", "r²SCAN relaxation of an element's crystal in our DFT code, 2 runs (1 to 2 atoms): 7 to 11 s each on 8 vCPUs (AMD EPYC).", "PBEsol relaxation of an element's crystal in our DFT code, 2 runs (1 to 2 atoms): 6 to 8 s each on 8 vCPUs (AMD EPYC).", "RPBE relaxation of an element's crystal in our DFT code, 2 runs (1 to 2 atoms): 6 to 9 s each on 8 vCPUs (AMD EPYC)."]}